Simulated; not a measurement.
{"formula": "Y4AlSe3", "space_group": "Pm-3m", "property": "Bader charges", "method": {"name": "r²SCAN, with Bader's analysis of the density", "program": "our DFT code", "known_error": "In our tests on over 100 crystals, our DFT code's and VASP's mean charges of an element differed by 0.01 e in the median, and by about 0.3 e at most, in perchlorates, where our DFT code's match a calculation with all the electrons."}, "notes": ["Sites are numbered by element in the order of the structure's list, and are given only where an element's atoms differ by 0.05 e or more.", "A Bader charge is not an oxidation state: in a salt it's usually smaller, and in an alloy it also counts how the atoms share the space.", "Our own script averages the atoms' charges, and gives any maximum of the density on a bond between two like atoms of a non-metal or metalloid to those atoms.", "Electrons between the atoms, as in an electride, count as an atom's unless the density has a maximum there."], "structure": {"cell": {"a": 5.832}, "sites": [["Y", "1a", 0, 0, 0], ["Y", "3c", 0, 0.5, 0.5], ["Al", "1b", 0.5, 0.5, 0.5], ["Se", "3d", 0.5, 0, 0]], "relaxed_in": "r²SCAN", "starting_structure": "a calculated one from the Open Quantum Materials Database"}, "values": {"mean_charges_e": {"Y": 1.62, "Al": -1.69, "Se": -1.59}, "charges_of_unlike_sites_e": {"Y1": 1.81, "Y2": 1.55}, "mean_basin_volumes_Å3": {"Y": 17.0, "Al": 34.2, "Se": 32.1}}, "ground_state": {"method": "r²SCAN", "program": "our DFT code", "energy_above_hull_meV_per_atom": 18, "magnetic_order": "none"}, "run_times": {"this_property": ["Our DFT code, r²SCAN single point with Bader charges (8 atoms, 500 k-points): 10 s on 4 vCPUs (AMD EPYC)."]}}